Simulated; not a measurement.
{"formula": "KNaCeF6", "space_group": "P-3", "property": "electric field gradients and quadrupole couplings", "method": {"name": "r²SCAN", "program": "dft", "known_error": "In our tests on 74 crystals, 83 quadrupole couplings of various elements lay typically 10% from the measured ones, and within 25% four times in five, though small ones can be far off."}, "notes": ["The gradients are for atoms at rest. Vzz is the tensor's principal value of largest size. A coupling is the size of eQVzz/h, for the isotope's tabulated quadrupole moment Q (Stone, IAEA, INDC(NDS)-0833, 2021). A site's number counts its element's sites in the structure's order.", "Spin–orbit coupling is left out, which can move the gradients at and beside Ce. In our tests it moved some heavy elements' by next to nothing, and Bi's in Bi₂Se₃ by over half.", "The remaining notes are on the crystal's structure and ground state.", "The gap of a halide in r²SCAN is typically 25 to 35% too narrow, by our tests."], "structure": {"cell": {"a": 6.22, "c": 7.673}, "sites": [["K", "2d", "1/3", "2/3", 0.112], ["Na", "2c", 0, 0, 0.2802], ["Ce", "2d", "1/3", "2/3", 0.6196], ["F", "6g", 0.0804, 0.39, 0.404], ["F", "6g", 0.1108, 0.3853, 0.8186]], "relaxed_in": "r²SCAN", "starting_structure": "a guess, made by putting other elements into another crystal's structure, and relaxing or resizing it with learned potentials"}, "values": {"sites": {"K": {"Vzz_1e21_V_per_m2": -0.75, "asymmetry": 0.0, "isotope": "39K", "quadrupole_coupling_size_MHz": 1.09, "highest_NQR_line_MHz": 0.544}, "Na": {"Vzz_1e21_V_per_m2": 1.66, "asymmetry": 0.0, "Vzz_axis": "along c", "isotope": "23Na", "quadrupole_coupling_size_MHz": 4.16, "highest_NQR_line_MHz": 2.08}, "Ce": {"Vzz_1e21_V_per_m2": -10.0, "asymmetry": 0.0}, "F1": {"Vzz_1e21_V_per_m2": 3.39, "asymmetry": 0.52}, "F2": {"Vzz_1e21_V_per_m2": 3.54, "asymmetry": 0.32}}}, "ground_state": {"method": "r²SCAN", "program": "dft", "energy_above_hull_meV_per_atom": 0, "magnetic_order": "none"}, "run_times": {"this_property": ["r²SCAN single point with electric field gradients (18 atoms, 144 k-points): 58 s on 4 vCPUs (AMD EPYC)."]}}